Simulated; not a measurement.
{"case": "As in place of Si at the interface of CoSi₂(111) on Si(111), type B", "method": "The results below are calculated by density functional theory, and not measured. Each follows the name of its functional. The learned potential PET-MAD relaxed 175 starting structures. From its lowest and displacements of the best, r²SCAN in our DFT code (PAW, 500 eV, Gaussian smearing of 0.1 eV) relaxed 16 to 0.02 eV/Å on a shifted 3×3 k-mesh, and gave the listed sites' values on 6×6. The slab has a dipole correction. Its two ends are held, at the distance that PET-MAD's relaxation or else the clean cell gave, unless r²SCAN's stress across it was over 0.3 GPa and so reset that. HSE06, also in our DFT code, ran on the whole cell at r²SCAN's structures. Its value is its difference from r²SCAN on 4×4, added to r²SCAN's. Taking that on 3×3 instead moves the energies and shifts that are given by up to 0.01 eV. For 4 of HSE06's sites our DFT code warned that a state with a gap or unpaired electrons might lie lower, which wasn't pursued. Band edges are the bulk crystal's in the same functional, placed in the cell by the potential at its atoms. For the lower density, only each region's lowest site, and any undistorted rival of a distorted one, were relaxed again by r²SCAN in a wider cell, with spin where they had it and values on 3×3. The meshes leave a change of under about 0.03 eV between the densities unresolved. A site has spin only where a moment is given. Nothing has spin–orbit coupling.", "check_against_measurements": "This method failed its check against measurements: r²SCAN missed 14 segregation and partition energies at silicides and germanides by 0.46 eV (root mean square), against 0.28 eV for guessing zero, though nearly all of those rest on one study each and about half weren't at equilibrium. Its shifts at the lowest site missed 22 measured changes in the effective barrier, mostly at unknown densities of dopant, by 0.26 eV, against 0.29 eV for guessing no change, and had the right sign for only 11 of the 15 that were 0.1 eV or more. No measurement tested the segregation energy from the semiconductor's interior, which site is lowest, the barriers themselves, or any value in HSE06 or at the lower density.", "numerical_checks": "In 24 cases at contacts, r²SCAN single points in VASP came within 0.08 eV of our DFT code's for one segregation energy each and any shift, and a finer k-mesh moved those by up to 0.04 eV. A longer search found no lower site for that energy but for a form of Se in Si that only a dense sheet can take. A slab thinner by a fifth moved four dopants' energies at one contact by up to 0.07 eV from the semiconductor's interior and 0.13 eV from the metal's.", "limits": "This is one ordered interface at 0 K, with one dopant atom in each cell. It has no steps, dislocations, vacancies, clusters or second phases, which can dominate a real sample, and nothing tests whether so much of the dopant would dissolve.", "interface": "Calculated figures here are r²SCAN's, unless another method is named. CoSi₂ (fluorite type, space group Fm-3m, with a = 5.32 Å before straining) is laid with its (111) face on Si(111), and its [−1 0 1] direction along the semiconductor's [1 0 −1]. The semiconductor has r²SCAN's own lattice, and the contact is strained to fit it, by +2.4% both along that direction and across it. That leaves it under a mean tension of 5.6 GPa, which a relaxed film lacks. That stress lowers a dopant's energy inside the contact by about 0.18 eV for each 5 Å³ that it adds, and does the opposite for one that shrinks the crystal. The Si ends in a plane of 4 Si. The next plane has 4 Si, and the one over it 4 Co. The bonds from the semiconductor to the contact, up to 1.2 times the sum of the covalent radii, are 4 Si–Co of 2.35 Å. In type B the silicide is turned by 180° about the normal. Each Co atom at the interface has eight Si neighbours. The slab has 29 Å of the semiconductor under 16 Å of the contact. The contact's far face is held on the strained crystal's sites, and is bare. Hydrogen closes every bond of the semiconductor's far face. The learned potential PET-MAD searched over where each crystal ends and how the two lie, with single atoms of Co and Si added or removed, and r²SCAN relaxed 5 of its lowest structures. The lowest of those was taken. Short anneals with that potential then found no lower arrangement of the same atoms. The search may have missed a lower structure, and kept only abrupt ones, so any mixing or further reaction of the two crystals is left out. The structure wasn't compared with a measured one.", "definitions": "The segregation energy is that of the cell with As on the lowest site found at the interface, less that with it on the lowest found in one side's interior, both in place of Si. It is negative where the dopant prefers the interface, which reaches from about 4.5 Å under the boundary to 2.9 Å over it. The boundary is the height at which Si, below, meets CoSi₂. The energies in sites count from that lowest site at the interface. Every cell is neutral and has one dopant, so in an interior too the dopants form a sheet. Its carriers can pass to the other side, 1 to 2 nm away, so that reference isn't a bulk crystal's at a set Fermi level. The shift is the doped cell's barrier for electrons less the clean cell's, from the electrostatic potential at the deep atoms of each side, so that it includes any band bending in the first 1 to 2 nm. The barrier for holes changes by as much the other way. A barrier lies between the Fermi level and a band edge of bulk Si, and is negative where the Fermi level is in that band. As was also tried in place of Co or as an interstitial, with DFT only where the potential put that near the lowest. Sites that replace different atoms are compared at the chemical potentials that the crystals Si and CoSi₂ set.", "warnings": ["In r²SCAN the fit leaves CoSi₂ under a mean tension of 5.6 GPa, which can move a misfitting dopant's energy there by tenths of an eV from a relaxed film's.", "Some of these results are doubtful; see the notes after them."], "dopant_density_in_1e14_per_cm2": 1.95, "segregation_energy_eV": {"from the interior of Si": {"r2SCAN": -0.79, "HSE06": -0.83}, "from the interior of CoSi₂": {"r2SCAN": -1.02, "HSE06": -0.81}}, "electron_barrier_shift_eV": {"r2SCAN": -0.24, "HSE06": -0.31}, "lowest_site_at_the_interface": {"relaxed_in": "r2SCAN", "place": "the second atomic layer of Si", "sort": "in place of Si", "height_over_the_boundary_A": -2.0, "neighbours": "4 Si at 2.39 to 2.50 Å", "replaces_atom": 71}, "partition_energy_eV": {"inside CoSi₂ less inside Si": {"r2SCAN": 0.23, "HSE06": -0.02}}, "barriers_eV": {"r2SCAN": {"clean": {"for electrons": 0.53, "for holes": 0.25}, "doped": {"for electrons": 0.29, "for holes": 0.49}}, "HSE06": {"clean": {"for electrons": 0.71, "for holes": 0.45}, "doped": {"for electrons": 0.4, "for holes": 0.76}}}, "at_a_lower_density_in_r2SCAN": {"dopant_density_in_1e14_per_cm2": 0.65, "segregation_energy_eV": {"from the interior of Si": -0.69, "from the interior of CoSi₂": -0.99}, "electron_barrier_shift_eV": -0.11, "neighbours_at_the_interface": "4 Si at 2.39 to 2.47 Å"}, "sites": [{"relaxed_in": "r2SCAN", "place": "the interior of Si", "sort": "in place of Si", "height_over_the_boundary_A": -14.5, "neighbours": "4 Si at 2.42 to 2.44 Å", "replaces_atom": 36, "counts_as_the_interface": false, "energy_eV": {"r2SCAN": 0.79, "HSE06": 0.83}, "raises_the_upper_ends_levels_against_the_lowers_by_eV": {"r2SCAN": 0.6}}, {"relaxed_in": "r2SCAN", "place": "the sixth atomic layer of Si", "sort": "in place of Si", "height_over_the_boundary_A": -8.3, "neighbours": "4 Si at 2.42 to 2.44 Å", "replaces_atom": 40, "counts_as_the_interface": false, "energy_eV": {"r2SCAN": 0.7}, "raises_the_upper_ends_levels_against_the_lowers_by_eV": {"r2SCAN": 0.55}}, {"relaxed_in": "r2SCAN", "place": "the third atomic layer of Si", "sort": "in place of Si", "height_over_the_boundary_A": -4.3, "neighbours": "4 Si at 2.42 to 2.43 Å", "replaces_atom": 70, "counts_as_the_interface": true, "energy_eV": {"r2SCAN": 0.54, "HSE06": 0.53}, "electron_barrier_shift_eV": {"r2SCAN": -0.53, "HSE06": -0.69}}, {"relaxed_in": "r2SCAN", "place": "the second atomic layer of Si", "sort": "in place of Si", "height_over_the_boundary_A": -2.0, "neighbours": "4 Si at 2.39 to 2.50 Å", "replaces_atom": 71, "counts_as_the_interface": true, "energy_eV": {"r2SCAN": 0.0, "HSE06": 0.0}, "electron_barrier_shift_eV": {"r2SCAN": -0.24, "HSE06": -0.31}}, {"relaxed_in": "r2SCAN", "place": "the first atomic layer of Si", "sort": "in place of Si", "height_over_the_boundary_A": -1.2, "neighbours": "1 Co at 2.40 Å and 3 Si at 2.45 Å", "replaces_atom": 72, "counts_as_the_interface": true, "energy_eV": {"r2SCAN": 0.42}, "electron_barrier_shift_eV": {"r2SCAN": -0.27}}, {"relaxed_in": "r2SCAN", "place": "the first atomic layer of CoSi₂", "sort": "in place of Si", "height_over_the_boundary_A": 0.6, "neighbours": "3 Co at 2.36 to 2.37 Å", "replaces_atom": 73, "counts_as_the_interface": true, "energy_eV": {"r2SCAN": 0.84}, "electron_barrier_shift_eV": {"r2SCAN": 0.07}}, {"relaxed_in": "r2SCAN", "place": "the interior of CoSi₂", "sort": "in place of Si", "height_over_the_boundary_A": 9.8, "neighbours": "4 Co at 2.31 to 2.34 Å", "replaces_atom": 114, "counts_as_the_interface": false, "energy_eV": {"r2SCAN": 1.02, "HSE06": 0.81}}], "change_in_an_electrons_potential_energy": {"about": "In r²SCAN, with the dopant on that lowest site: the median over the other atoms in slices of 4 Å, against the deep atoms of Si.", "height_over_the_boundary_A": [-30, -27, -22, -17, -14, -10, -6, -1, 2, 6, 10, 14, 17], "eV": [0.0, 0.0, 0.0, 0.0, 0.0, 0.0, -0.01, 0.14, 0.25, 0.24, 0.24, 0.24, 0.24]}, "structures": {"about": "Cartesian positions in Å, both relaxed in r²SCAN. The doped one has the lowest site at the interface, and began from PET-MAD's relaxed structure. Atoms count from 1.", "cell": [[7.6993, 0.0, 0.0], [-3.8496, 6.6678, 0.0], [0.0, 0.0, 61.9063]], "boundary_z": 38.22, "held_atoms": [1, 2, 8, 9, 15, 16, 22, 23, 29, 30, 31, 32, 120, 122, 123, 131, 133, 134, 142, 144, 145, 153, 155, 156], "clean": ["Si -1.916 3.330 7.995", "Si 0.008 4.442 8.755", "Si 0.011 4.439 11.109", "Si 1.936 5.550 11.895", "Si 1.938 5.548 14.251", "Si -3.836 6.660 15.037", "Si -3.834 6.658 17.394", "Si -3.840 6.665 7.995", "Si 1.934 1.108 8.755", "Si 1.936 1.105 11.109", "Si 3.861 2.217 11.895", "Si 3.863 2.215 14.251", "Si -1.911 3.326 15.037", "Si -1.909 3.324 17.394", "Si 1.934 3.331 7.996", "Si 3.859 4.442 8.755", "Si 3.861 4.439 11.109", "Si -1.913 5.550 11.895", "Si -1.911 5.548 14.252", "Si 0.013 6.660 15.037", "Si 0.015 6.658 17.394", "Si 0.009 6.664 7.995", "Si 5.783 1.107 8.755", "Si 5.786 1.105 11.109", "Si 0.011 2.217 11.895", "Si 0.013 2.215 14.251", "Si 1.938 3.326 15.037", "Si 1.940 3.324 17.394", "H -1.917 3.331 6.500", "H -3.843 6.665 6.500", "H 1.934 3.329 6.501", "H 0.007 6.664 6.500", "Si 1.940 1.101 18.180", "Si 1.942 1.100 20.537", "Si 3.867 2.211 21.322", "Si 3.869 2.209 23.679", "Si -1.906 3.320 24.465", "Si -1.904 3.319 26.822", "Si 0.021 4.430 27.608", "Si 0.022 4.428 29.965", "Si 1.947 5.540 30.750", "Si 0.015 4.435 18.180", "Si 0.017 4.433 20.537", "Si 1.942 5.545 21.322", "Si 1.944 5.543 23.679", "Si -3.831 6.654 24.465", "Si -3.828 6.652 26.822", "Si 1.946 1.096 27.608", "Si 1.947 1.094 29.965", "Si 3.872 2.206 30.750", "Si 5.790 1.101 18.180", "Si 5.792 1.100 20.537", "Si 0.017 2.211 21.322", "Si 0.019 2.209 23.679", "Si 1.944 3.320 24.465", "Si 1.946 3.319 26.822", "Si 3.870 4.430 27.608", "Si 3.872 4.428 29.965", "Si -1.903 5.540 30.750", "Si 3.865 4.435 18.180", "Si 3.867 4.434 20.537", "Si -1.908 5.545 21.322", "Si -1.906 5.543 23.679", "Si 0.019 6.654 24.465", "Si 0.021 6.652 26.822", "Si 5.795 1.096 27.608", "Si 5.797 1.095 29.965", "Si 0.022 2.206 30.750", "Si 1.948 5.539 33.107", "Si -3.827 6.650 33.893", "Si -3.823 6.648 36.241", "Si 1.951 1.092 37.137", "Si 0.019 2.199 39.100", "Si 0.023 2.205 33.107", "Si 1.948 3.316 33.893", "Si 1.952 3.315 36.241", "Si 3.876 4.426 37.137", "Si 1.944 5.532 39.100", "Co 5.794 1.087 39.485", "Si 5.798 1.085 41.914", "Si 1.945 3.310 40.379", "Co 0.021 6.643 42.619", "Si -0.001 6.655 44.929", "Si 0.017 2.200 43.371", "Co 0.020 4.421 39.484", "Si 0.024 4.419 41.914", "Si 3.870 6.644 40.379", "Co 5.795 3.309 42.619", "Si 5.773 3.321 44.929", "Si 1.941 5.534 43.371", "Si -1.902 5.538 33.108", "Si 0.023 6.650 33.893", "Si 0.027 6.648 36.241", "Si 5.801 1.092 37.138", "Si 3.869 2.199 39.100", "Si 3.873 2.205 33.107", "Si -1.902 3.316 33.893", "Si -1.898 3.314 36.241", "Si 0.026 4.426 37.137", "Si -1.905 5.532 39.100", "Co 1.944 1.087 39.484", "Si 1.949 1.085 41.914", "Si 5.795 3.310 40.379", "Co 3.870 6.643 42.619", "Si 3.849 6.655 44.929", "Si 3.866 2.200 43.371", "Co 3.869 4.421 39.485", "Si 3.874 4.419 41.914", "Si 0.020 6.644 40.379", "Co 1.946 3.309 42.619", "Si 1.924 3.321 44.929", "Si -1.908 5.534 43.371", "Co -1.926 5.544 45.662", "Si -1.922 5.541 47.957", "Si 5.772 1.100 46.368", "Co 3.847 4.433 48.674", "Si 3.862 4.424 50.980", "Si -0.007 6.658 49.381", "Co 1.934 3.315 51.678", "Si 1.925 3.321 53.972", "Si -1.920 5.540 52.421", "Co 0.000 2.209 54.689", "Si 3.850 4.431 55.406", "Co -0.001 2.210 45.662", "Si 0.003 2.207 47.957", "Si 3.847 4.434 46.368", "Co 5.772 1.099 48.674", "Si 5.787 1.091 50.980", "Si 1.918 3.324 49.381", "Co 0.009 6.649 51.678", "Si 0.000 6.654 53.972", "Si 0.004 2.206 52.421", "Co -1.925 5.543 54.689", "Si 5.774 1.097 55.406", "Co 1.924 5.544 45.662", "Si 1.928 5.541 47.957", "Si 1.922 1.100 46.368", "Co -0.003 4.433 48.674", "Si 0.012 4.424 50.980", "Si 3.843 6.658 49.381", "Co 5.783 3.315 51.678", "Si 5.774 3.321 53.972", "Si 1.929 5.540 52.421", "Co 3.850 2.209 54.689", "Si 0.000 4.431 55.406", "Co 3.848 2.210 45.662", "Si 3.853 2.207 47.957", "Si -0.003 4.434 46.368", "Co 1.922 1.099 48.674", "Si 1.937 1.091 50.980", "Si 5.768 3.324 49.381", "Co 3.858 6.649 51.678", "Si 3.850 6.654 53.972", "Si 3.854 2.206 52.421", "Co 1.925 5.543 54.689", "Si 1.925 1.097 55.406"], "doped": ["Si -1.916 3.330 7.983", "Si 0.008 4.442 8.742", "Si 0.011 4.439 11.097", "Si 1.935 5.550 11.884", "Si 1.937 5.549 14.241", "Si -3.838 6.660 15.028", "Si -3.836 6.658 17.386", "Si -3.840 6.665 7.983", "Si 1.934 1.108 8.742", "Si 1.935 1.105 11.097", "Si 3.860 2.217 11.884", "Si 3.862 2.215 14.241", "Si -1.913 3.326 15.028", "Si -1.911 3.324 17.385", "Si 1.934 3.331 7.983", "Si 3.859 4.442 8.742", "Si 3.860 4.439 11.097", "Si -1.914 5.550 11.884", "Si -1.913 5.549 14.241", "Si 0.012 6.660 15.028", "Si 0.013 6.658 17.385", "Si 0.009 6.664 7.983", "Si 5.783 1.107 8.742", "Si 5.785 1.105 11.097", "Si 0.010 2.216 11.884", "Si 0.012 2.215 14.241", "Si 1.937 3.326 15.028", "Si 1.938 3.324 17.385", "H -1.917 3.331 6.488", "H -3.843 6.665 6.488", "H 1.934 3.329 6.488", "H 0.007 6.664 6.488", "Si 1.938 1.102 18.172", "Si 1.940 1.100 20.530", "Si 3.864 2.211 21.317", "Si 3.865 2.210 23.675", "Si -1.909 3.321 24.461", "Si -1.908 3.319 26.819", "Si 0.017 4.431 27.607", "Si 0.019 4.428 29.966", "Si 1.946 5.541 30.749", "Si 0.013 4.436 18.172", "Si 0.015 4.434 20.529", "Si 1.939 5.545 21.316", "Si 1.940 5.543 23.674", "Si -3.834 6.655 24.460", "Si -3.833 6.653 26.817", "Si 1.941 1.096 27.604", "Si 1.944 1.094 29.961", "Si 3.868 2.205 30.748", "Si 5.788 1.102 18.172", "Si 5.789 1.100 20.530", "Si 0.014 2.211 21.316", "Si 0.016 2.209 23.674", "Si 1.940 3.321 24.461", "Si 1.941 3.319 26.819", "Si 3.866 4.430 27.604", "Si 3.868 4.427 29.961", "Si -1.909 5.540 30.749", "Si 3.863 4.435 18.172", "Si 3.864 4.434 20.530", "Si -1.910 5.545 21.316", "Si -1.909 5.543 23.674", "Si 0.016 6.654 24.461", "Si 0.017 6.653 26.818", "Si 5.791 1.096 27.604", "Si 5.793 1.095 29.961", "Si 0.019 2.203 30.749", "Si 1.936 5.533 33.109", "Si -3.829 6.649 33.858", "As -3.820 6.642 36.248", "Si 2.024 1.139 37.188", "Si 0.029 2.200 39.111", "Si 0.020 2.214 33.108", "Si 1.949 3.313 33.898", "Si 1.934 3.321 36.244", "Si 3.869 4.333 37.188", "Si 1.950 5.529 39.111", "Co 5.818 1.076 39.486", "Si 5.806 1.083 41.916", "Si 1.969 3.299 40.375", "Co 0.028 6.644 42.616", "Si 0.009 6.652 44.927", "Si 0.025 2.200 43.370", "Co 0.030 4.418 39.483", "Si 0.031 4.417 41.903", "Si 3.876 6.643 40.383", "Co 5.800 3.306 42.616", "Si 5.783 3.318 44.927", "Si 1.948 5.531 43.370", "Si -1.896 5.532 33.108", "Si 0.019 6.654 33.898", "Si 0.025 6.637 36.244", "Si 5.725 1.131 37.186", "Si 3.876 2.198 38.996", "Si 3.870 2.204 33.103", "Si -1.909 3.313 33.899", "Si -1.892 3.315 36.244", "Si 0.019 4.426 37.154", "Si -1.892 5.528 39.118", "Co 1.936 1.074 39.490", "Si 1.954 1.083 41.916", "Si 5.786 3.297 40.373", "Co 3.877 6.642 42.623", "Si 3.858 6.652 44.931", "Si 3.874 2.198 43.373", "Co 3.879 4.440 39.490", "Si 3.880 4.418 41.916", "Si 0.029 6.662 40.373", "Co 1.954 3.307 42.617", "Si 1.933 3.318 44.928", "Si -1.899 5.531 43.370", "Co -1.915 5.540 45.661", "Si -1.915 5.540 47.958", "Si 5.781 1.097 46.369", "Co 3.854 4.431 48.675", "Si 3.864 4.425 50.982", "Si 0.001 6.656 49.381", "Co 1.937 3.314 51.678", "Si 1.925 3.321 53.972", "Si -1.916 5.539 52.421", "Co 0.000 2.209 54.689", "Si 3.850 4.431 55.406", "Co 0.008 2.208 45.662", "Si 0.010 2.206 47.958", "Si 3.857 4.430 46.369", "Co 5.779 1.097 48.676", "Si 5.788 1.091 50.982", "Si 1.925 3.322 49.380", "Co 0.012 6.648 51.678", "Si 0.000 6.654 53.972", "Si 0.009 2.204 52.421", "Co -1.925 5.543 54.689", "Si 5.774 1.098 55.406", "Co 1.933 5.541 45.662", "Si 1.934 5.539 47.958", "Si 1.932 1.096 46.368", "Co 0.005 4.431 48.675", "Si 0.014 4.425 50.981", "Si 3.850 6.656 49.381", "Co 5.786 3.314 51.679", "Si 5.774 3.321 53.972", "Si 1.934 5.539 52.421", "Co 3.850 2.209 54.689", "Si 0.000 4.431 55.406", "Co 3.858 2.207 45.663", "Si 3.859 2.206 47.958", "Si 0.007 4.430 46.368", "Co 1.929 1.097 48.675", "Si 1.939 1.090 50.982", "Si 5.775 3.322 49.381", "Co 3.861 6.648 51.678", "Si 3.850 6.654 53.972", "Si 3.859 2.205 52.421", "Co 1.925 5.543 54.689", "Si 1.925 1.098 55.406"]}, "notes_on_the_results": {"warnings": ["On some of the other sites r²SCAN's Fermi level reaches a band edge, which limits their shifts."]}, "run_times": ["r²SCAN relaxation in our DFT code, 17 runs (156 atoms): 177 to 459 s each on 16 vCPUs (AMD EPYC).", "search of the dopant's sites with the learned potential PET-MAD (156 atoms): 477 s on 16 vCPUs (AMD EPYC).", "r²SCAN single point in our DFT code, 23 runs (2 to 156 atoms): 3 to 609 s each on 16 vCPUs (AMD EPYC).", "HSE06 single point in our DFT code, 10 runs (156 atoms): 228 to 543 s each on 32 vCPUs (AMD EPYC).", "r²SCAN relaxation in our DFT code, 4 runs (468 atoms): 706 to 966 s each on 32 vCPUs (AMD EPYC).", "r²SCAN single point in our DFT code, 3 runs (468 atoms): 395 to 867 s each on 32 vCPUs (AMD EPYC).", "run in our DFT code that needed a larger machine (468 atoms): 800 s on 32 vCPUs (AMD EPYC).", "r²SCAN single point in our DFT code (468 atoms): 1,342 s on 60 vCPUs (Intel Xeon).", "r²SCAN band edges of a bulk crystal in our DFT code, 2 runs (2 atoms): 5 s each on 16 vCPUs (AMD EPYC).", "HSE06 band edges of a bulk crystal in our DFT code (2 atoms): 7 s on 16 vCPUs (AMD EPYC)."]}